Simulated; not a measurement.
{"formula": "Zr5Si3", "space_group": "P6_3/mcm", "property": "relaxed structure and ground state", "method": {"name": "PBE", "program": "dft", "in_general": "The crystal is relaxed with density functional theory in a plane-wave PAW code, using PBE, a GGA functional, with spin. DFT starts from a learned potential's guess (PET-MAD or PET-OMat) where that lies near the starting structure, and from the starting structure too where the guess goes far. A few collinear magnetic orders are tried wherever a moment survives, and the relaxation keeps the starting symmetry unless such an order lowers it. All this is at 0 K, for perfectly ordered crystals, without zero-point energy, spin–orbit coupling, a Hubbard U or long-range dispersion forces."}, "structure": {"cell": {"a": 8, "c": 5.577}, "sites": [["Zr", "4d", "1/3", "2/3", 0], ["Zr", "6g", 0.2537, 0, 0.25], ["Si", "6g", 0.6107, 0, 0.25]], "relaxed_in": "PBE", "starting_structure": "a measured one from the Crystallography Open Database", "before_relaxation": {"space_group": "P6_3/mcm", "cell": {"a": 7.886, "c": 5.558}, "sites": [["Zr", "4d", "1/3", "2/3", 0], ["Zr", "6g", 0.25, 0, 0.25], ["Si", "6g", 0.61, 0, 0.25]]}}, "values": {"volume_Å3_per_atom": 19.32, "density_g_per_cm3": 5.81, "formation_energy_eV_per_atom": -0.833, "band_gap_eV": 0.0, "magnetic_order": "none"}, "measured": ["Measured at an unlisted temperature: a = 7.886 Å and c = 5.558 Å (Monatshefte für Chemie 84, 677, 1953; COD 1540890). The relaxed volume is 3.3% larger. In the measured cell, the relaxed fractional coordinates put every atom within 0.03 Å of its measured place."], "notes_on_the_results": {"notes": ["Relaxed Zr₅Si₃: space group P6_3/mcm, 16 atoms in the primitive cell, 19.32 Å³ per atom, 5.81 g/cm³", "Neighbours: Zr1 has 8 Zr (2 at 2.79 and 6 at 3.34 Å) and 6 Si at 2.84 Å. Zr2 has 5 Si (2 at 2.74, 1 at 2.86 and 2 at 2.99 Å) and 10 Zr (4 at 3.34, 4 at 3.45 and 2 at 3.52 Å). Si has 9 Zr at 2.74 to 2.99 Å. The shortest Si–Si distance is 3.30 Å.", "Formation energy: −0.833 eV per atom, from hcp Zr (space group P6_3/mmc) and Si (space group Fd-3m).", "Magnetism: no moments. No lower state came from starting with parallel or opposed spins.", "Band gap (PBE): none, so it is a metal. The density of states at the Fermi level, averaged over about 0.1 eV, is 0.41 per eV per atom."]}, "run_times": {"this_calculation": ["PBE single point, 11 runs (16 atoms): from 5 s (175 k-points, light settings) to 35 s (175 k-points, spin-polarised, light settings) on 4 vCPUs (AMD EPYC), summing to 2.9 min.", "PBE single point, 2 runs (32 atoms, spin-polarised, light settings): 22 s (126 k-points) and 56 s (100 k-points) on 16 vCPUs.", "PBE relaxation (16 atoms, 175 k-points, 4 steps): 9 s on 16 vCPUs (AMD EPYC).", "PBE single point with band energies (16 atoms, 175 k-points, bands at 96 k-points): 6 s on 16 vCPUs (AMD EPYC).", "Together these used 36 vCPU-minutes."]}}